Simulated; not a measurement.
{"formula": "Rb3BaMg2Cl9", "space_group": "P-3m1", "property": "band gap", "method": {"name": "HSE06, without phonons or spin–orbit coupling, but for the values that name the coupling", "program": "dft"}, "structure": {"cell": {"a": 7.229, "c": 9.786}, "sites": [["Rb", "1a", 0, 0, 0], ["Rb", "2d", "1/3", "2/3", 0.2698], ["Ba", "1b", 0, 0, 0.5], ["Mg", "2d", "1/3", "2/3", 0.8499], ["Cl", "3e", 0.5, 0, 0], ["Cl", "6i", 0.1729, 0.8271, 0.7075]], "relaxed_in": "r²SCAN+rVV10", "starting_structure": "a calculated one from the Alexandria database"}, "values": {"band_gap_eV": 5.96, "gap_type": "indirect", "valence_top_at": "A", "conduction_bottom_at": "Γ", "least_direct_gap_eV": 6.01, "least_direct_gap_at": "Γ", "band_gap_with_spin_orbit_eV": 5.93}, "ground_state": {"method": "r²SCAN+rVV10", "program": "dft", "energy_above_hull_meV_per_atom": 67, "band_gap_eV": 5.2, "magnetic_order": "none"}, "notes_on_the_results": {"notes": ["The gap with spin–orbit coupling is HSE06's, less the 0.03 eV that the coupling takes from the gap in r²SCAN on this structure."], "on_the_method": {"known_error": "In our tests on ten ionic halides to which it gave 4 to 6 eV, HSE06 was 1.1 to 2.6 eV narrower than the measured band gap."}}, "run_times": {"this_property": ["HSE06 single point with band energies (15 atoms, 18 k-points, bands at 2 k-points): 36 s on 16 vCPUs (Intel Xeon).", "r²SCAN single point, 2 runs (15 atoms): 9 s (36 k-points) and 29 s (100 k-points) on 4 vCPUs (Intel Xeon).", "r²SCAN single point with band energies, 2 runs (15 atoms, 36 k-points): 12 s (bands at 6 k-points) and 34 s (bands at 24 k-points) on 4 vCPUs (Intel Xeon).", "r²SCAN+SOC single point with band energies (15 atoms, 36 k-points, with a search for the band edges over many further k-points): 8 s on 16 vCPUs (AMD EPYC).", "Together these used 17 vCPU-minutes.", "Of these, the runs added for a study of the band edges with spin–orbit coupling (methods run: r²SCAN, r²SCAN+SOC) used 7.7 vCPU-minutes.", "A calculation may also rest on runs that weren't added for it."]}}